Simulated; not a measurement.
{"material": "amorphous SiO₂/largely crystalline HfO₂ with an oxide layer of 75% Te and 25% Zr", "family": "dipole layers between amorphous silica and largely crystalline hafnia", "design": {"dopant": "Te", "codopant": "Zr", "share": 25}, "added_cations_1e14_per_cm2": {"Te": 5.44, "Zr": 1.81}, "method": "Learned potentials made this structure. NEP89 quenched the two films, and PET-MAD relaxed them, and then, with every mass set to 25 u, melted the middle of the stack at 5000 K, held it at 3200 K for 4.5 ps, cooled it to 1400 K in 9 ps and then to 100 K, and relaxed it. r²SCAN at 500 eV (PAW, Γ point, dipole correction) then relaxed it for up to 12 steps, towards 0.12 eV/Å. Atoms tagged 0 stayed where the potentials put them, and those tagged 2 moved as one body. The undoped stacks' and crystalline oxides' values were calculated beforehand in the DFT code, with the same PAW files. A threshold shift is the vacuum step of a blank, which is the same stack with a layer of HfO₂, less this stack's.", "check_against_measurements": "This method missed its check: for six elements, differences between mean shifts were 0.32 V off, where 0.25 was allowed and predicting no change gives 0.44. That supports a large change's direction, and not its size. The other quantities are unchecked. No measured shift was compared for Te. No measured shift was compared for Zr.", "limits": "There is no silicon channel, gate metal or fixed charge, and the layer was put at the interface by hand. The potentials have no explicit long-range electrostatics. PET-MAD's energies favour large dipoles more than r²SCAN's do, so it probably exaggerates differences between layers. The slab's free faces can set its gap. The melt's height is fixed by an assumed volume for each oxide, which the added thickness mostly repeats.", "note": "This is one small glass. Its step scatters from glass to glass by 0.6 to 1.2 V, depending on the layer, so only the mean of many is a prediction. A state's shares are as the DFT code divides it among the atoms, and another division would give other shares.", "zero_of_the_shifts": "The blank only adds HfO₂ to HfO₂, which should shift nothing, yet its vacuum step lies 0.26 ± 0.05 V from that of the stack with no layer, for an unknown cause. So the zero of these shifts is unsure by about that much, and those from the blank were mostly more negative than the measured ones.", "threshold_shift_of_all_cells_V": {"mean": -0.697, "standard_error": 0.067, "cells": 126, "mean_from_the_stack_with_no_layer": -0.439}, "r2SCAN": {"vacuum_step_hafnia_less_silica_eV": -2.143, "slab_gap_eV": 3.034, "highest_filled_state_shares": {"O": 0.76, "Si": 0.0, "Hf": 0.04, "Zr": 0.0, "Te": 0.19}, "lowest_empty_state_shares": {"O": 0.44, "Si": 0.01, "Hf": 0.09, "Zr": 0.01, "Te": 0.45}, "threshold_shift_V": 0.516, "largest_force_left_eV_per_angstrom": 0.083, "dopants": {"Te": {"effective_coordination_number": 3.23, "oxygen_bond_angstrom": 1.92, "share_of_its_oxygens_on_Si": 0.21, "share_of_its_oxygens_on_Hf": 0.74}, "Zr": {"effective_coordination_number": 5.75, "oxygen_bond_angstrom": 2.104, "share_of_its_oxygens_on_Si": 0.33, "share_of_its_oxygens_on_Hf": 0.75}}, "Si_O_Si_bridges": 43, "oxygens_on_one_Si": 11, "O_O_bonds": 0}, "structure_from_the_learned_potentials": {"cell_angstrom": [10.5, 10.5, 30.0], "elements": "O O O Si O Si Si Si O O O O O O Si O Si Si O O O O O O Si O Si O O Si Si Si O Si O O O Si Si O O O O O O O O Si O O O Si O Si O O O O O O Si O Si O Si O Si O Si O Si O O O O O O O Hf O O O O O O Hf Hf Hf O Hf O Hf O O Hf O O O O O O O O O O Hf O O Hf O O O O Hf O Hf Hf O O O O Hf O Hf O O Hf O O O Hf Hf O O Hf Hf Hf Hf O Hf Hf O O Hf Zr O O Te Te Te Te O O O O O Zr O O O Te Te O O O O O O", "tags": "101000111111111001111000110001010101111100111011101011100000001001110000112112112122122211111222121211211222112211112222212112211111212222212221111111111111111111111111", "positions_angstrom": [[8.347, 8.299, 9.756], [4.009, 0.845, 5.838], [0.347, 2.588, 19.21], [4.506, 9.771, 5.952], [3.148, 3.468, 6.305], [2.521, 4.906, 6.901], [3.076, 5.163, 9.857], [9.334, 2.941, 9.293], [6.618, 7.953, 17.274], [0.878, 4.017, 12.068], [0.723, 8.626, 16.118], [9.166, 2.377, 14.268], [2.675, 3.63, 10.27], [8.439, 9.268, 15.464], [4.711, 6.787, 11.631], [4.399, 2.02, 8.198], [7.486, 9.611, 6.144], [4.719, 1.136, 9.624], [3.734, 0.112, 12.843], [3.352, 0.448, 10.208], [6.688, 2.129, 13.144], [7.993, 0.663, 6.002], [10.472, 0.589, 6.387], [8.596, 8.468, 5.73], [5.737, 2.99, 12.147], [7.633, 5.77, 10.038], [9.773, 7.464, 6.285], [3.448, 8.718, 5.241], [9.188, 4.302, 8.415], [2.577, 0.176, 11.617], [3.411, 1.947, 6.9], [0.188, 5.282, 12.806], [0.634, 7.739, 5.396], [3.093, 2.89, 16.879], [2.069, 1.305, 7.558], [1.699, 9.332, 11.816], [3.512, 5.802, 19.929], [7.585, 2.294, 14.493], [1.408, 2.94, 11.009], [8.396, 3.261, 10.569], [2.666, 6.396, 6.193], [0.243, 10.16, 8.783], [0.971, 6.719, 12.56], [4.457, 5.507, 10.671], [5.808, 5.964, 18.844], [9.349, 5.873, 6.213], [5.734, 10.323, 9.532], [1.671, 7.598, 11.288], [0.323, 8.013, 10.388], [8.902, 1.745, 8.281], [5.312, 2.182, 10.797], [9.834, 4.478, 6.926], [6.164, 7.508, 11.349], [8.005, 4.707, 11.211], [0.31, 2.638, 9.852], [1.863, 9.152, 7.081], [10.144, 7.732, 7.862], [6.03, 9.548, 5.371], [9.42, 3.087, 6.121], [0.948, 4.583, 7.075], [9.185, 1.55, 6.681], [3.348, 5.159, 8.258], [7.063, 7.266, 9.994], [7.209, 9.273, 7.707], [2.166, 7.961, 5.967], [6.614, 4.367, 11.979], [9.984, 8.634, 9.207], [9.146, 5.34, 12.174], [1.078, 0.036, 7.443], [4.611, 9.432, 7.55], [5.838, 8.989, 8.505], [5.655, 7.423, 8.893], [3.078, 9.511, 18.605], [4.839, 6.396, 13.227], [1.67, 4.3, 24.706], [0.817, 5.886, 18.808], [3.161, 5.486, 15.153], [4.109, 0.791, 24.756], [7.039, 5.886, 20.594], [7.113, 1.042, 15.425], [1.705, 2.554, 22.75], [5.323, 0.604, 17.249], [1.669, 0.8, 24.703], [6.922, 7.795, 24.707], [2.843, 1.543, 17.77], [5.546, 4.295, 23.233], [0.298, 4.297, 23.231], [8.215, 6.044, 24.331], [0.723, 4.382, 21.034], [7.139, 2.651, 20.569], [6.122, 7.703, 21.028], [4.467, 4.258, 19.097], [8.366, 6.114, 18.942], [4.112, 4.293, 24.757], [5.546, 0.793, 23.234], [9.359, 0.796, 24.759], [5.366, 9.245, 14.826], [1.707, 9.545, 22.749], [0.305, 1.183, 16.49], [9.362, 4.295, 24.756], [0.571, 9.717, 18.742], [0.515, 7.797, 21.106], [9.678, 2.548, 22.941], [2.225, 2.921, 15.555], [3.381, 3.022, 20.083], [8.213, 9.543, 24.332], [9.683, 9.548, 22.943], [4.43, 2.543, 22.943], [6.923, 9.655, 20.671], [5.76, 4.347, 20.968], [6.956, 6.046, 22.748], [9.681, 6.046, 22.938], [10.186, 4.144, 17.066], [6.661, 2.218, 17.205], [5.459, 9.443, 19.322], [1.69, 6.214, 20.678], [8.212, 2.545, 24.334], [4.431, 9.542, 22.941], [6.958, 9.54, 22.75], [6.921, 4.297, 24.704], [1.671, 7.794, 24.7], [6.617, 9.799, 16.31], [1.707, 6.042, 22.744], [1.608, 10.366, 17.035], [8.383, 4.313, 20.776], [4.432, 6.043, 22.941], [0.295, 0.799, 23.233], [8.588, 9.197, 19.68], [7.712, 0.412, 17.85], [0.434, 0.67, 21.131], [1.641, 9.529, 20.484], [1.624, 2.351, 20.673], [9.363, 7.794, 24.753], [5.713, 0.843, 21.066], [0.298, 7.794, 23.228], [5.55, 7.793, 23.234], [2.962, 6.042, 24.329], [2.961, 2.545, 24.332], [4.111, 7.792, 24.757], [9.793, 4.208, 19.059], [2.963, 9.542, 24.331], [6.955, 2.544, 22.751], [6.918, 0.794, 24.704], [4.223, 7.775, 19.18], [4.353, 0.708, 19.208], [3.414, 7.741, 11.586], [2.88, 10.254, 15.476], [1.76, 5.875, 17.052], [3.616, 9.192, 14.132], [9.316, 0.374, 19.043], [4.755, 4.925, 14.419], [8.188, 0.959, 20.645], [3.164, 7.011, 17.588], [9.146, 6.805, 16.502], [4.694, 3.324, 16.99], [3.016, 8.005, 20.718], [0.143, 3.064, 15.475], [7.139, 3.436, 15.604], [4.428, 3.545, 13.054], [0.151, 4.89, 14.371], [9.753, 8.011, 15.138], [7.406, 6.252, 17.288], [2.636, 4.262, 17.793], [8.06, 3.056, 18.59], [2.885, 0.633, 20.626], [5.708, 2.477, 19.094], [1.726, 1.559, 11.808], [1.977, 6.269, 10.232]]}, "structure_after_r2SCAN": {"cell_angstrom": [10.5, 10.5, 30.0], "elements": "O O O Si O Si Si Si O O O O O O Si O Si Si O O O O O O Si O Si O O Si Si Si O Si O O O Si Si O O O O O O O O Si O O O Si O Si O O O O O O Si O Si O Si O Si O Si O Si O O O O O O O Hf O O O O O O Hf Hf Hf O Hf O Hf O O Hf O O O O O O O O O O Hf O O Hf O O O O Hf O Hf Hf O O O O Hf O Hf O O Hf O O O Hf Hf O O Hf Hf Hf Hf O Hf Hf O O Hf Zr O O Te Te Te Te O O O O O Zr O O O Te Te O O O O O O", "tags": "101000111111111001111000110001010101111100111011101011100000001001110000112112112122122211111222121211211222112211112222212112211111212222212221111111111111111111111111", "positions_angstrom": [[8.329, 8.277, 9.75], [4.009, 0.845, 5.838], [0.045, 2.393, 18.878], [4.506, 9.771, 5.952], [3.148, 3.468, 6.305], [2.521, 4.906, 6.901], [3.073, 5.148, 9.847], [9.326, 2.939, 9.281], [6.405, 7.742, 16.99], [0.832, 3.985, 12.052], [0.463, 8.486, 15.76], [8.965, 2.265, 13.978], [2.665, 3.628, 10.274], [8.203, 9.083, 15.167], [4.705, 6.776, 11.608], [4.399, 2.02, 8.198], [7.486, 9.611, 6.144], [4.687, 1.11, 9.58], [3.674, 0.048, 12.761], [3.309, 0.412, 10.131], [6.494, 1.955, 12.97], [7.993, 0.663, 6.002], [10.472, 0.589, 6.387], [8.596, 8.468, 5.73], [5.641, 2.969, 12.054], [7.553, 5.729, 10.001], [9.773, 7.464, 6.285], [3.448, 8.718, 5.241], [9.188, 4.302, 8.415], [2.538, 0.161, 11.537], [3.411, 1.947, 6.9], [0.132, 5.268, 12.734], [0.634, 7.739, 5.396], [2.83, 2.691, 16.545], [2.069, 1.305, 7.558], [1.671, 9.307, 11.764], [3.225, 5.645, 19.633], [7.404, 2.124, 14.287], [1.389, 2.932, 10.98], [8.372, 3.23, 10.548], [2.666, 6.396, 6.193], [0.243, 10.16, 8.783], [0.945, 6.695, 12.528], [4.457, 5.498, 10.647], [5.536, 5.717, 18.515], [9.349, 5.873, 6.213], [5.724, 10.312, 9.538], [1.646, 7.568, 11.244], [0.295, 7.986, 10.364], [8.902, 1.745, 8.281], [5.22, 2.208, 10.699], [9.834, 4.478, 6.926], [6.162, 7.489, 11.35], [7.956, 4.673, 11.166], [0.307, 2.642, 9.817], [1.863, 9.152, 7.081], [10.144, 7.732, 7.862], [6.03, 9.548, 5.371], [9.42, 3.087, 6.121], [0.948, 4.583, 7.075], [9.185, 1.55, 6.681], [3.348, 5.159, 8.258], [7.045, 7.247, 9.981], [7.209, 9.273, 7.707], [2.166, 7.961, 5.967], [6.593, 4.307, 11.979], [9.965, 8.636, 9.196], [9.107, 5.358, 12.078], [1.078, 0.036, 7.443], [4.611, 9.432, 7.55], [5.838, 8.989, 8.505], [5.655, 7.423, 8.893], [2.759, 9.289, 18.305], [4.808, 6.359, 13.196], [1.286, 4.081, 24.381], [0.57, 5.676, 18.486], [2.906, 5.323, 14.874], [3.725, 0.572, 24.431], [6.709, 5.668, 20.281], [6.987, 0.868, 15.238], [1.321, 2.334, 22.425], [5.05, 0.421, 16.924], [1.285, 0.581, 24.378], [6.537, 7.575, 24.382], [2.563, 1.379, 17.482], [5.162, 4.075, 22.908], [-0.086, 4.078, 22.906], [7.83, 5.824, 24.006], [0.324, 4.193, 20.711], [6.784, 2.441, 20.261], [5.721, 7.482, 20.701], [4.139, 4.067, 18.804], [8.098, 5.922, 18.679], [3.727, 4.074, 24.432], [5.162, 0.573, 22.909], [8.975, 0.577, 24.434], [5.13, 9.062, 14.628], [1.323, 9.326, 22.424], [0.02, 1.041, 16.188], [8.978, 4.076, 24.432], [0.242, 9.525, 18.425], [0.175, 7.58, 20.779], [9.294, 2.329, 22.616], [1.961, 2.738, 15.228], [2.988, 2.977, 19.864], [7.829, 9.324, 24.007], [9.299, 9.329, 22.618], [4.045, 2.324, 22.618], [6.573, 9.433, 20.352], [5.414, 4.137, 20.662], [6.572, 5.826, 22.423], [9.297, 5.826, 22.612], [9.824, 3.95, 16.805], [6.364, 2.039, 16.936], [5.174, 9.2, 18.942], [1.376, 6.015, 20.358], [7.828, 2.326, 24.009], [4.047, 9.323, 22.616], [6.573, 9.32, 22.425], [6.537, 4.078, 24.379], [1.287, 7.575, 24.375], [6.406, 9.596, 16.059], [1.323, 5.823, 22.42], [1.279, 10.197, 16.728], [8.024, 4.094, 20.501], [4.047, 5.824, 22.616], [-0.089, 0.579, 22.908], [8.29, 8.974, 19.447], [7.373, 0.174, 17.675], [0.073, 0.449, 20.807], [1.31, 9.328, 20.162], [1.29, 2.154, 20.352], [8.979, 7.574, 24.428], [5.336, 0.586, 20.73], [-0.086, 7.575, 22.904], [5.165, 7.573, 22.909], [2.578, 5.823, 24.004], [2.577, 2.325, 24.007], [3.727, 7.573, 24.432], [9.497, 4.016, 18.793], [2.578, 9.322, 24.006], [6.571, 2.324, 22.426], [6.534, 0.574, 24.379], [3.921, 7.554, 18.897], [4.049, 0.438, 18.839], [3.4, 7.727, 11.545], [2.659, 10.163, 15.274], [1.523, 5.702, 16.718], [3.384, 9.084, 13.948], [8.986, 0.153, 18.812], [4.607, 4.874, 14.344], [7.822, 0.739, 20.387], [2.941, 6.798, 17.262], [8.951, 6.712, 16.318], [4.426, 3.126, 16.644], [2.675, 7.813, 20.416], [-0.111, 2.92, 15.227], [6.922, 3.265, 15.376], [4.348, 3.542, 12.96], [-0.019, 4.885, 14.292], [9.488, 7.812, 14.842], [7.218, 6.069, 16.992], [2.367, 4.078, 17.443], [7.728, 2.838, 18.342], [2.532, 0.469, 20.242], [5.332, 2.269, 18.806], [1.699, 1.54, 11.758], [1.963, 6.245, 10.213]]}, "run_times": ["melt and quench of 2 cells with the learned potential PET-MAD, 64 runs (168 atoms): 2,189 to 7,628 s each on 4 vCPUs (AMD EPYC, Intel Xeon).", "r²SCAN relaxation, 128 runs (168 atoms): 124 to 956 s each on 16 vCPUs (AMD EPYC, Intel Xeon).", "HSE06 single point, 3 runs (168 atoms): 392 to 545 s each on 16 vCPUs (AMD EPYC)."]}